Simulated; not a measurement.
{"formula": "ScNi4Rh", "space_group": "F-43m", "property": "plasma frequency and Fermi velocity", "method": {"name": "r²SCAN", "program": "The DFT code and BoltzTraP2 26.3.1", "known_error": "In our tests on 28 metals, its plasma frequencies missed the measured ones by 13% in the median and were mostly too high, most of all in the magnets Fe and FeSn, at 1.7 and 2.6 times the measured."}, "notes": ["BoltzTraP2 interpolated the bands from 104 irreducible k-points. The sums over the Fermi surface are at 300 K, without spin–orbit coupling. The plasma frequency is Drude's, unscreened. All electrons are taken to have one mean free path λ, which isn't calculated. Correlations that make electrons heavier are left out.", "These are the figures of the magnetic order that is given, and can change much with that order.", "The remaining notes are on the crystal's structure and ground state.", "r²SCAN can give a metal moments that are too large, or that the real one lacks, and can choose the wrong order."], "caution": "The crystal's structure or ground state is in some doubt; see the notes after the results.", "structure": {"cell": {"a": 6.692}, "sites": [["Sc", "4a", 0, 0, 0], ["Ni", "16e", 0.624, 0.624, 0.624], ["Rh", "4c", 0.25, 0.25, 0.25]], "relaxed_in": "r²SCAN", "starting_structure": "a calculated one from the Alexandria database"}, "values": {"plasma_frequency_eV": 3.19, "rms_fermi_velocity_1e5_m_per_s": 2.23, "resistivity_times_mean_free_path_1e-16_ohm_m2": 12.6, "spin_polarisation_of_current_percent": 10}, "ground_state": {"method": "r²SCAN", "program": "dft", "energy_above_hull_meV_per_atom": 50, "magnetic_order": "ferromagnetic"}, "notes_on_the_results": {"notes": ["The mean plasma frequency is 2.37 eV for the majority spin and 2.14 eV for the minority spin, which add in squares. In these sums the two spins have 0.16 and 0.81 states per eV and atom, with root-mean-square velocities of 4.05 and 1.64 × 10⁵ m/s. With one relaxation time, the current's spin polarisation is 10%, in favour of the majority spin.", "The remaining notes are on the crystal's structure and ground state.", "The ground state leaves out spin–orbit coupling, which is strong on Rh, and can change or remove the moments, and with them the order and any gap."]}, "run_times": {"this_property": ["r²SCAN single point with band energies, 2 runs (6 atoms, 11×11×11 k-mesh, spin-polarised): 20 s (bands at 45 k-points) and 25 s (bands at 104 k-points) on 4 vCPUs (AMD EPYC).", "r²SCAN single point with band energies (6 atoms, 11×11×11 k-mesh, bands at 320 k-points, spin-polarised): 15 s on 16 vCPUs (AMD EPYC).", "BoltzTraP2, band interpolation and Boltzmann transport, 2 runs (6 atoms, 14 bands): 10 s (104 irreducible k-points) and 11 s (45 irreducible k-points) on 4 vCPUs (AMD EPYC).", "Together these used 8.4 vCPU-minutes."]}}